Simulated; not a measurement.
{"formula": "CaSb2", "space_group": "P2_1/m", "property": "Mössbauer parameters", "of": {"nucleus": "121Sb"}, "method": {"name": "r²SCAN+rVV10", "program": "dft", "known_error": "In our tests its isomer shifts missed 16 measured ones by 0.5 mm/s on average, and its quadrupole couplings missed 83 measured ones of various elements, three of them Sb's, by 10% in the median."}, "notes": ["The parameters are for atoms at rest. Velocities are for the γ ray of 37.13 keV. The coupling is eQVzz, for the ground level's tabulated quadrupole moment Q of −543 mb (Stone, IAEA, INDC(NDS)-0833, 2021). A site's number counts its element's sites in the structure's order.", "The isomer shift is against InSb, from the density at the nucleus by a straight line that is fitted to the measured shifts of 16 sites. In our tests that line put InSb itself at +0.47 mm/s, and not at zero. How well it ranks similar crystals hasn't been tested.", "Spin–orbit coupling is left out, which can move the gradients at and beside Sb. In our tests it moved some heavy elements' by next to nothing, and Bi's in Bi₂Se₃ by over half."], "structure": {"cell": {"a": 4.724, "b": 4.187, "c": 9.069, "beta": 106.37}, "sites": [["Ca", "2e", 0.0635, 0.25, 0.2148], ["Sb", "2e", 0.4825, 0.25, 0.8843], ["Sb", "2e", 0.7038, 0.25, 0.4824]], "relaxed_in": "r²SCAN+rVV10", "starting_structure": "a calculated one from the Materials Project"}, "values": {"sites": {"Sb1": {"isomer_shift_mm_per_s": -1.06, "quadrupole_coupling_mm_per_s": 19.25, "Vzz_1e21_V_per_m2": -43.9, "asymmetry": 0.16, "Vzz_axis": "at 89° to its shortest bond (to Sb)"}, "Sb2": {"isomer_shift_mm_per_s": -1.44, "quadrupole_coupling_mm_per_s": 15.71, "Vzz_1e21_V_per_m2": -35.8, "asymmetry": 0.12, "Vzz_axis": "at 88° to its shortest bond (to Sb)"}}, "mean_isomer_shift_mm_per_s": -1.25}, "ground_state": {"method": "r²SCAN+rVV10", "program": "dft", "energy_above_hull_meV_per_atom": 0, "magnetic_order": "none"}, "notes_on_the_results": {"notes": ["By Löwdin's projections, Sb1's valence shell holds 1.68 s and 3.57 p electrons, of which the p orbital along the axis of Vzz holds 1.53 electrons, and the two across it 1.02 each on average; Sb2's valence shell holds 1.71 s and 3.46 p electrons, of which the p orbital along the axis of Vzz holds 1.44 electrons, and the two across it 1.01 each on average. These counts move charge from anions to cations, so they compare only between sites with like neighbours, and to about 0.03 electron. In our tests such counts followed large changes of a gradient, but not always those of about 10%. In a few test crystals an s electron was worth about −19 mm/s of shift, and a p electron +1."]}, "run_times": {"this_property": ["r²SCAN+rVV10 single point with electric field gradients, 2 runs (6 atoms): 12 s (1,092 k-points) and 20 s (2,380 k-points) on 16 vCPUs (AMD EPYC).", "r²SCAN+rVV10 single point (6 atoms, 528 k-points): 9 s on 16 vCPUs (AMD EPYC).", "Together these used 11 vCPU-minutes."]}}